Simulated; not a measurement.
{"formula": "Ca3LaP3", "space_group": "P2_13", "property": "spin–orbit splittings at the band edges", "method": {"name": "r²SCAN with spin–orbit coupling", "program": "dft", "known_error": "In our tests on 11 semiconductors with no atom heavier than tellurium, r²SCAN's split-off energies were typically 5% under the measured ones (in Carrier and Wei, arXiv:cond-mat/0403409), while its gaps are usually too narrow, and its spin splittings have had only one test against measurement (Sakano et al., arXiv:1205.3005)."}, "notes": ["The bands, and so the gap, were made self-consistent with spin–orbit coupling, with no atom moved.", "The remaining notes are on the crystal's structure and ground state.", "The gap in r²SCAN is typically 20 to 30% too narrow, by our tests."], "values": {"r²SCAN_gap_without_the_coupling_eV": 1.56, "r²SCAN_gap_with_the_coupling_eV": 1.54, "valence_top_at": "Γ", "conduction_bottom_at": "Γ", "valence_split_off_energy_eV": 0.054, "valence_spin_splitting_meV": 0, "conduction_spin_splitting_meV": 0}, "structure": {"cell": {"a": 8.844}, "sites": [["Ca", "4a", 0.0648, 0.0648, 0.0648], ["Ca", "4a", 0.5688, 0.5688, 0.5688], ["Ca", "4a", 0.8123, 0.8123, 0.8123], ["La", "4a", 0.3151, 0.3151, 0.3151], ["P", "12b", 0.0002, 0.2501, 0.3761]], "relaxed_in": "r²SCAN", "starting_structure": "a calculated one from the Alexandria database"}, "ground_state": {"method": "r²SCAN", "program": "dft", "energy_above_hull_meV_per_atom": 0, "magnetic_order": "none"}, "notes_on_the_results": {"notes": ["Without the coupling, the valence edge at Γ is a threefold level. With it, the edge there is fourfold, counting spins, and a twofold level lies 54 meV lower, which is the split-off energy.", "Without the coupling, the conduction edge isn't a threefold level that lies clear of the other bands, so it gets no split-off energy.", "Spins at the valence edge: the band's two branches lie within 1 meV of each other. At Γ the level is fourfold, or nearly, so no one linear coefficient describes it.", "Spins at the conduction edge: the band's two branches lie within 1 meV of each other. At Γ the level is fourfold, or nearly, so no one linear coefficient describes it."]}, "run_times": {"this_property": ["r²SCAN+SOC single point with band energies (28 atoms, 3×3×3 k-mesh, with a search for the band edges over many further k-points): 2.5 min on 16 vCPUs (AMD EPYC)."]}}